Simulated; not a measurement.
{"formula": "Sr4Ca3Mg", "space_group": "P4/mmm", "property": "surface energy and work function", "of": {"face": "(0 0 1)", "terminations": ["Sr, with Mg at 2.08 Å beneath it as cut", "Ca, with Sr at 2.84 Å, Ca at 5.69 Å, Sr at 8.53 Å and Ca at 11.37 Å beneath it as cut"]}, "method": {"name": "r²SCAN on a slab", "program": "dft", "known_error": "In our r²SCAN tests, work functions were 0.2 eV too low on average and up to 0.7 (37 faces of 16 crystals), and five elements' mean surface energies within 21% of measurement; compounds' are untested."}, "notes": ["The surface stress is rough: in our test on one face of a metal, it went from 0.8 to 1.9 N/m with the mesh and the thickness.", "The cut breaks 22.8 Sr–Ca (4.12 Å) bonds per nm², for the two new faces together.", "The slab's two sides differ, so its energy and stress are their means, and any pair of numbers is in the order of the terminations.", "The slab is bare and stoichiometric. A learned potential (PET-OMat) chose its cut and starting positions, from which r²SCAN relaxed it, with its middle held. A reconstruction may have been missed, and no other thickness was tried."], "structure": {"cell": {"a": 4.19, "c": 21.239}, "sites": [["Sr", "2g", 0, 0, 0.1338], ["Sr", "2g", 0, 0, 0.4023], ["Ca", "1c", 0.5, 0.5, 0], ["Ca", "2h", 0.5, 0.5, 0.2677], ["Mg", "1d", 0.5, 0.5, 0.5]], "relaxed_in": "r²SCAN", "starting_structure": "a calculated one from the Alexandria database", "slab": {"atoms": 8, "thickness_A": 21.2, "surface_cell": {"a": 4.19, "b": 4.19, "gamma": 90.0}}}, "values": {"mean_surface_energy_J_per_m2": 0.42, "work_function_eV": [2.79, 2.74], "mean_tensile_surface_stress_averaged_over_directions_N_per_m": 0.5, "outer_atoms_move_out_from_slab_middle_A": [{"Sr": 0.01}, {"Ca": -0.06}]}, "ground_state": {"method": "r²SCAN", "program": "dft", "energy_above_hull_meV_per_atom": 38, "magnetic_order": "none"}, "notes_on_the_results": {"notes": ["Another cut of this face gives 0.43 J/m², as the mean of its two sides."]}, "run_times": {"this_property": ["The learned potential PET-OMat, first guess at the structure, which DFT may not use (8 atoms): 14 s on 4 vCPUs (AMD EPYC).", "The learned potential PET-OMat, screening and relaxations of candidate slabs, 3 runs (at most 112 atoms): from 32 s (1 face) to 3.9 min (15 faces) on 16 vCPUs, summing to 5.5 min.", "r²SCAN relaxation in a fixed cell, 9 runs (cell with vacuum): from 16 s (8 atoms, 81 k-points, 3 steps) to 3.1 min (24 atoms, 18 k-points, 6 steps) on 16 vCPUs (Intel Xeon), summing to 18 min.", "r²SCAN single point, 2 runs (8 atoms, 169 k-points, cell with vacuum): 33 to 34 s each on 4 vCPUs (Intel Xeon).", "r²SCAN single point, 11 runs: from 12 s (8 atoms, 676 k-points) to 3.3 min (48 atoms, 26 k-points, cell with vacuum) on 16 vCPUs, summing to 12 min.", "Together these used 9.7 vCPU-hours.", "These runs were for 9 cuts of its faces together."]}}